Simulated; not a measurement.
{"formula": "Ga27As26N", "space_group": "P1", "property": "band gap", "method": {"name": "HSE06, without phonons or spin–orbit coupling, but for the values that name the coupling", "program": "dft", "known_error": "In our tests on 150 semiconductors to which it gave 1 to 4 eV, HSE06 missed the measured gap by 0.3 eV on average, and was up to about 1 eV too narrow in ionic ones."}, "notes": ["Whether the gap is direct is left open, since the calculated cell is nearly 27 copies of a smaller one, whose bands it folds together.", "In our tests on 16 gaps under 4 eV, HSE06 with the coupling was 0.2 eV narrower than measured on average, and it can be 1 eV narrower in an ionic crystal."], "values": {"band_gap_eV": 1.07, "gap_type": null, "least_direct_gap_eV": null, "band_gap_with_spin_orbit_eV": 0.97}, "structure": {"cell": {"a": 6.882, "b": 13.181, "c": 14.335, "alpha": 67.9, "beta": 85.42, "gamma": 85.01}, "sites": [["Ga", "1a", 0, 0, 0], ["Ga", "1a", 0.0177, 0.1609, 0.4059], ["Ga", "1a", 0.0405, 0.0774, 0.6989], ["Ga", "1a", 0.1148, 0.2237, 0.1156], ["Ga", "1a", 0.1475, 0.2975, 0.8168], ["Ga", "1a", 0.1812, 0.3713, 0.5194], ["Ga", "1a", 0.2198, 0.4449, 0.2231], ["Ga", "1a", 0.2599, 0.5225, 0.9256], ["Ga", "1a", 0.2938, 0.5942, 0.6295], ["Ga", "1a", 0.3386, 0.6636, 0.334], ["Ga", "1a", 0.3704, 0.7435, 0.0373], ["Ga", "1a", 0.4067, 0.8224, 0.7366], ["Ga", "1a", 0.4372, 0.8952, 0.4421], ["Ga", "1a", 0.482, 0.9686, 0.1477], ["Ga", "1a", 0.5194, 0.041, 0.8449], ["Ga", "1a", 0.573, 0.1292, 0.5289], ["Ga", "1a", 0.605, 0.1901, 0.2831], ["Ga", "1a", 0.6293, 0.2587, 0.9705], ["Ga", "1a", 0.6667, 0.3339, 0.6692], ["Ga", "1a", 0.7044, 0.3786, 0.3759], ["Ga", "1a", 0.7416, 0.4822, 0.0754], ["Ga", "1a", 0.7755, 0.5571, 0.7779], ["Ga", "1a", 0.8087, 0.6281, 0.4793], ["Ga", "1a", 0.8485, 0.6998, 0.1887], ["Ga", "1a", 0.8888, 0.7797, 0.8882], ["Ga", "1a", 0.9213, 0.8525, 0.5898], ["Ga", "1a", 0.9612, 0.9253, 0.2972], ["As", "1a", 0.0252, 0.804, 0.0298], ["As", "1a", 0.0615, 0.8817, 0.7291], ["As", "1a", 0.0897, 0.9627, 0.4333], ["As", "1a", 0.1371, 0.0294, 0.1391], ["As", "1a", 0.1745, 0.1032, 0.8408], ["As", "1a", 0.2103, 0.1797, 0.5378], ["As", "1a", 0.2466, 0.2488, 0.259], ["As", "1a", 0.2868, 0.3262, 0.9562], ["As", "1a", 0.3226, 0.3991, 0.6586], ["As", "1a", 0.368, 0.4664, 0.363], ["As", "1a", 0.3983, 0.5482, 0.066], ["As", "1a", 0.4342, 0.6257, 0.7666], ["As", "1a", 0.4671, 0.6983, 0.4716], ["As", "1a", 0.5096, 0.7718, 0.1768], ["As", "1a", 0.5456, 0.8452, 0.8783], ["As", "1a", 0.5833, 0.927, 0.577], ["As", "1a", 0.6216, 0.9983, 0.2883], ["As", "1a", 0.6572, 0.0671, 0.9875], ["As", "1a", 0.6947, 0.1435, 0.6832], ["As", "1a", 0.7669, 0.2855, 0.1136], ["As", "1a", 0.8032, 0.3612, 0.8104], ["As", "1a", 0.836, 0.4308, 0.5079], ["As", "1a", 0.8742, 0.5021, 0.2193], ["As", "1a", 0.9155, 0.5848, 0.917], ["As", "1a", 0.9494, 0.6567, 0.6188], ["As", "1a", 0.9932, 0.7295, 0.3248], ["N", "1a", 0.7264, 0.2146, 0.3984]], "relaxed_in": "r²SCAN", "starting_structure": "a calculated one from the Open Quantum Materials Database"}, "ground_state": {"method": "r²SCAN", "program": "dft", "energy_above_hull_meV_per_atom": 28, "band_gap_eV": 0.67, "magnetic_order": "none"}, "notes_on_the_results": {"notes": ["The gap with spin–orbit coupling is HSE06's, less the 0.10 eV that the coupling takes from the gap in r²SCAN on this structure."]}, "run_times": {"this_property": ["HSE06 single point with band energies (54 atoms, 4 k-points, bands at 3 k-points): 89 s on 32 vCPUs (AMD EPYC).", "r²SCAN+SOC single point with band energies (54 atoms, 16 k-points, with a search for the band edges over many further k-points): 40 min on 16 vCPUs (Intel Xeon).", "Together these used 12 vCPU-hours.", "Of these, the runs added for a study of the band edges with spin–orbit coupling (methods run: r²SCAN+SOC) used 11 vCPU-hours.", "A calculation may also rest on runs that weren't added for it."]}}